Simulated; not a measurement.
{"property": "energy of a planar fault", "host": "Ag", "host_structure": "fcc", "fault": "intrinsic stacking fault on (1 1 1)", "series": ["The intrinsic stacking fault on (1 1 1) in fcc crystals", "Planar faults in fcc Ag"], "definition": "The energy is the excess over the perfect crystal, for each unit of the fault's area.", "method": "r²SCAN, with plane waves and PAW, in a periodic cell of 11 atoms with no vacuum, and one fault in its 26 Å. The stacking defines the structure, so none was searched for. The atoms and the cell relaxed along the normal, keeping the threefold symmetry. The plane waves faded out smoothly about a cutoff of 420 eV, with Gaussian smearing of 0.2 eV, and energies are taken to zero width. It was relaxed on 21×21×3 k-points, and its energy is on 38×38×5. The DFT code's search for lower electronic states ran on each final structure, and included magnetic ones. PBEsol, RPBE and LDA repeated it as single points on r²SCAN's structures, at 330, 330 and 330 eV. The structures were scaled by 0.988 for PBEsol, 1.026 for RPBE and 0.975 for LDA, which brings the pure host to that functional's own volume. There is no spin–orbit coupling, and no vibration or temperature. Neighbours are listed out to 3.54 Å, or to 1.22 times the nearest one's distance if that is more.", "known_errors": "Against measured intrinsic faults in eight fcc metals, three of them from compilations, the median error was 7% (11 mJ/m²) in r²SCAN, 9% in PBEsol and 21% in RPBE. Other stackings weren't checked, nor any hcp metal but Co. Cells half as long again moved 14 faults' energies by 1.2 mJ/m² (0.5%) on average, and at most by 9 (2.5%). A metal's expansion is an estimate, corrected by the finer mesh's stress and a guessed stiffness, and can differ by 0.05 Å from its relaxed structure's.", "fault_energy_mJ_per_m2": {"r2SCAN": 18.7, "PBEsol": 25.1, "RPBE": 12.7, "LDA": 28.9}, "agreement": "The methods agree on the sign. They span 16.2, or 76% of their mean size.", "at_the_fault_r2SCAN": {"energy_for_each_cell_of_the_plane_meV": 8.5, "area_of_that_cell_ang2": 7.3, "on_the_coarser_mesh_mJ_per_m2": 16.5, "expansion_along_the_normal_ang": 0.02, "before_relaxing_mJ_per_m2": 19.1, "layers_by_cubic_or_hexagonal_stacking": "ccccchhcccc", "nearest_inequivalent_atoms": [{"element": "Ag", "height_ang": -3.56, "stacking": "cubic", "neighbours_ang": "12 Ag at 2.904", "bader_charge_e": 0.0}, {"element": "Ag", "height_ang": -1.19, "stacking": "hexagonal", "neighbours_ang": "9 Ag at 2.904, 3 Ag at 2.910", "bader_charge_e": 0.0}]}, "perfect_crystal_r2SCAN": {"space_group": "Fm-3m (225)", "unstrained_cell_to_which_the_indices_refer": {"a_ang": 4.105, "b_ang": 4.105, "c_ang": 4.105, "alpha": 90.0, "beta": 90.0, "gamma": 90.0}, "bulk_modulus_at_fixed_shape_and_sites_GPa": 103, "atoms": [{"element": "Ag", "neighbours_ang": "12 Ag at 2.903", "bader_charge_e": 0.0}]}, "structure_r2SCAN": {"space_group": "P-3m1 (164)", "cell_ang": [[2.903, 0.0, 0.0], [1.451, 2.514, 0.0], [0.0, 0.0, 26.087]], "atoms_ang": ["Ag 0.000 0.000 -0.007", "Ag 2.903 1.676 2.362", "Ag 1.451 0.838 4.732", "Ag 0.000 0.000 7.102", "Ag 2.903 1.676 9.473", "Ag 1.451 0.838 11.847", "Ag 2.903 1.676 14.225", "Ag 1.451 0.838 16.599", "Ag 0.000 0.000 18.970", "Ag 2.903 1.676 21.340", "Ag 1.451 0.838 23.709"]}, "run_times": ["r²SCAN relaxation of the perfect crystal, in the DFT code (1 atoms): 11 s on 8 vCPUs (AMD EPYC).", "r²SCAN relaxation of a fault, with single points of it and of the perfect crystal, in the DFT code (11 atoms): 228 s on 16 vCPUs (AMD EPYC).", "PBEsol search for the perfect crystal's volume, in the DFT code (1 atoms): 5 s on 8 vCPUs (AMD EPYC).", "PBEsol single points on r²SCAN's structures, in the DFT code (11 atoms): 78 s on 16 vCPUs (AMD EPYC).", "RPBE search for the perfect crystal's volume, in the DFT code (1 atoms): 6 s on 8 vCPUs (AMD EPYC).", "RPBE single points on r²SCAN's structures, in the DFT code (11 atoms): 82 s on 16 vCPUs (AMD EPYC).", "LDA search for the perfect crystal's volume, in the DFT code (1 atoms): 4 s on 8 vCPUs (AMD EPYC).", "LDA single points on r²SCAN's structures, in the DFT code (11 atoms): 85 s on 16 vCPUs (AMD EPYC)."]}